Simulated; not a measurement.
{"formula": "Pd3S", "space_group": "Cmcm", "property": "thermal expansion", "method": {"name": "the quasi-harmonic approximation to first order (Grüneisen's relation), by finite displacements in r²SCAN", "program": "The DFT code for the forces and stresses, with our own scripts for the phonons and their sums", "known_error": "In our test of r²SCAN on 24 metals, mostly elements, the mean coefficient near 300 K was typically 10% from the measured one, and nine in ten were within 27%, while along an axis r²SCAN and PBEsol differed by up to 7 × 10⁻⁶/K in seven metals, and by 17 in a layered one."}, "notes": ["The phonons are frozen waves at 4 special wavevectors, in supercells of up to 32 atoms, with the crystal pulled and pushed by up to 0.8%.", "The modes and the stiffness are kept as at 0 K, so above 300 K a real crystal's coefficient usually rises further than these do.", "The full quasi-harmonic approximation, which lets the crystal soften as it swells, is no surer than the first order. Here the full approximation takes each frequency as a straight line in the strain. In our test on seven cubic crystals, a fifth to a third of its rise over the first-order value came from that simplification.", "The listed modes are at the volume of 0 K, and their Grüneisen parameters are for pressure from all sides. A single mode's is less sure than a group's, above all at a low frequency.", "In a metal the axes are much less sure than their mean.", "Left out are defects, melting and other changes of phase, and any anharmonicity beyond the modes' shift with strain.", "A mean coefficient is over the directions, and at one temperature unless a range is named. The bulk moduli are Reuss's bound. Those at 0 and 300 K are the static lattice's at those temperatures' volumes, so they have only the softening that comes from swelling. The modes are grouped by frequency, and their Grüneisen parameters are weighted by heat capacity. Those, the thermal pressures and any compliances are at the volume of 0 K with zero-point motion, and the mean coefficient is the thermal pressure over three times the modulus there.", "Wavevectors q are in the reciprocal axes of the conventional cell."], "caution": "Some of these results are doubtful; see the notes after them.", "values": {"mean_linear_expansion_at_300_K_1e-6_per_K": 10.9, "expansion_by_axis_at_300_K_1e-6_per_K": {"a": 22, "b": 7.9, "c": 3.3}, "thermal_pressure_by_axis_at_300_K_MPa_per_K": {"a": 6.4, "b": 5.3, "c": 3.3}, "compliances_at_0_K_per_TPa": {"S11": 8.27, "S22": 7.11, "S33": 20.0, "S12": -2.24, "S13": -5.95, "S23": -4.67}, "mean_linear_expansion_by_temperature_1e-6_per_K": {"100 K": 7.9, "200 K": 10.2, "300 K": 10.9, "400 K": 11.2, "500 K": 11.4, "700 K": 11.6, "1000 K": null, "1300 K": null}, "mean_linear_expansion_from_300_to_1000_K_1e-6_per_K": null, "fully_quasi_harmonic_expansion_at_300_K_1e-6_per_K": 11.7, "electrons_part_of_expansion_1e-6_per_K": 0.2, "mean_gruneisen_parameter_at_300_K": 1.36, "mean_frequency_by_third_of_the_modes_cm-1": {"lowest": 76, "middle": 139, "highest": 282}, "gruneisen_parameter_by_third_of_the_modes": {"lowest": 1.4, "middle": 1.5, "highest": 1.1}, "part_of_mean_expansion_by_third_of_the_modes_1e-6_per_K": {"lowest": 4.0, "middle": 4.1, "highest": 2.6}, "thermal_pressure_at_300_K_MPa_per_K": 3.4, "zero_point_swelling_percent_of_volume": 0.37, "volume_at_300_K_Å3_per_atom": 15.95, "density_at_300_K_g_per_cm3": 9.14, "static_bulk_modulus_GPa": 105, "bulk_modulus_at_0_K_GPa": 103, "bulk_modulus_at_300_K_GPa": 99, "heat_capacity_at_constant_pressure_at_300_K_J_per_K_mol_atoms": 23.9, "specific_heat_at_300_K_J_per_g_K": 0.273, "electrons_part_of_heat_capacity_J_per_K_mol_atoms": 0.3, "calculated_wavevectors": [{"at": "q = (0, 1/2, 0)", "percent_of_zone": 25.0, "modes_as_cm-1_and_gruneisen_parameter": [[49, 2.1], [50, 1.4], [68, 1.9], [75, 2.0], [83, 1.5], [104, 0.4], [106, 2.1], [114, 1.3], [118, 1.0], [124, 0.6], [125, 1.3], [137, 1.0], [138, 2.6], [143, 2.2], [149, 0.8], [162, 2.1], [174, 1.29], [197, 1.79], [273, 0.27], [282, 0.63], [296, 0.52], [312, 0.96], [352, 1.44], [366, 1.39]]}, {"at": "q = (0, 1/2, 1/2)", "percent_of_zone": 25.0, "modes_as_cm-1_and_gruneisen_parameter": [[58, 1.1], [58, 1.1], [59, 1.1], [59, 1.1], [94, 2.4], [94, 2.4], [103, 0.9], [103, 0.9], [121, 0.9], [121, 0.9], [128, 0.8], [128, 0.8], [147, 1.6], [147, 1.6], [155, 2.2], [155, 2.2], [180, 1.51], [180, 1.51], [289, 0.6], [289, 0.6], [295, 0.75], [295, 0.75], [362, 1.37], [362, 1.37]]}, {"at": "q = (1/2, 0, 0)", "percent_of_zone": 25.0, "modes_as_cm-1_and_gruneisen_parameter": [[43, 1.6], [53, 1.7], [56, 1.9], [66, 2.1], [76, 2.6], [86, 1.7], [95, 1.4], [104, 0.3], [118, 0.3], [129, 1.7], [132, 1.8], [138, 1.2], [140, 2.7], [145, 2.1], [155, 0.8], [169, 1.1], [181, 1.81], [194, 1.98], [284, 0.37], [287, 0.7], [297, 0.56], [298, 0.62], [351, 1.5], [369, 1.51]]}, {"at": "q = (1/2, 0, 1/2)", "percent_of_zone": 25.0, "modes_as_cm-1_and_gruneisen_parameter": [[48, -0.6], [48, -0.6], [63, 1.6], [63, 1.6], [78, 2.7], [78, 2.7], [106, 0.9], [106, 0.9], [124, 1.8], [124, 1.8], [135, 2.2], [135, 2.2], [142, 1.6], [142, 1.6], [158, 0.9], [158, 0.9], [184, 1.9], [184, 1.9], [291, 0.53], [291, 0.53], [295, 0.61], [295, 0.61], [361, 1.47], [361, 1.47]]}]}, "measured": ["Measured on Pd3S (orthorhombic high-temperature phase, Ama2): density 9.57 g/cm³ (quenched, X-ray).", "Measured on Pd3S (orthorhombic high-temperature phase, Ama2): density 9.58 g/cm³ (quenched, direct density measurement).", "Measured on Pd3S (Ama2): density 9.58 g/cm³ (single crystal)."], "structure": {"cell": {"a": 7.357, "b": 5.353, "c": 6.41}, "sites": [["Pd", "4a", 0, 0, 0], ["Pd", "8g", 0.1942, 0.3451, 0.25], ["S", "4c", 0, 0.6918, 0.25]], "relaxed_in": "r²SCAN", "starting_structure": "a calculated one from the Materials Project"}, "ground_state": {"method": "r²SCAN", "program": "dft", "energy_above_hull_meV_per_atom": 0, "magnetic_order": "none"}, "notes_on_the_results": {"notes": ["As a check, a set that samples the zone more coarsely (3 special wavevectors, in supercells of up to 16 atoms) gives a mean coefficient of 10.9 × 10⁻⁶/K and a mean Grüneisen parameter of 1.36, both at 300 K. Along an axis the two sets' coefficients differ by up to 0.6 × 10⁻⁶/K. Both sets were chosen by the learned potential PET-MAD, which gives 6.9 × 10⁻⁶/K for the mean coefficient at 300 K, on a structure that the potential relaxed and DFT didn't.", "By 1000 K its length along an axis has changed by over 1.7%, beyond which this first-order theory isn't trusted. At face value, and if the crystal stays solid, its mean coefficients in 10⁻⁶/K are 11.9 at 1000 K, 12.1 at 1300 K and an average of 11.5 from 300 to 1000 K, none of which is counted as a result.", "In the coarser set of wavevectors, the Grüneisen parameters of the groups of modes differ by up to 0.07, and their mean frequencies by up to 2%.", "Modes with a negative Grüneisen parameter cancel under 1% of what the rest adds to the mean coefficient. In the coarser set that share is 1%.", "In DFT the crystal has no imaginary mode at the wavevectors that were calculated for these numbers, near the volume that zero-point motion gives it. The electrons are smeared by 0.25 eV, which can hide an instability that comes from states near the Fermi level. The crystal is stable throughout the zone in the learned potential PET-MAD, on a structure that the potential relaxed and DFT didn't. But in the learned potentials PET-OMAD and PET-OMat, which relax the structure in place of DFT, the crystal has imaginary modes of 41i and 18i cm⁻¹ at rest or under a slight strain. None of the distortions that DFT tried, which a separate search in learned potentials chose and which were frozen in with nothing relaxed, lowers its energy by as much as 0.3 meV per atom. If it has a very soft mode after all, so few wavevectors miss what that adds.", "A separate calculation of its harmonic spectrum, by frozen waves, found no imaginary mode at its own wavevectors."]}, "run_times": {"this_property": ["The learned potential PET-OMAD, relaxation, and quasi-harmonic phonons in supercells (8-atom unit cell): 2.0 min on 4 vCPUs (AMD EPYC).", "The learned potential PET-MAD, relaxation, and quasi-harmonic phonons in supercells (8-atom unit cell): 2.3 min on 4 vCPUs (AMD EPYC).", "The learned potential PET-OMat, relaxation, and quasi-harmonic phonons in supercells (8-atom unit cell): 1.9 min on 4 vCPUs (AMD EPYC).", "The learned potential PET-MAD, search for soft phonons and shears in small supercells, with nothing relaxed (8-atom unit cell, 13 irreducible q-points): 39 s on 4 vCPUs (AMD EPYC).", "The learned potential PET-OMat, search for soft phonons and shears in small supercells, with nothing relaxed (8-atom unit cell, 13 irreducible q-points): 31 s on 4 vCPUs (AMD EPYC).", "r²SCAN single point, 180 runs: from 5 s (8 atoms, 648 k-points) to 87 s (32 atoms, 60 k-points, 549 eV cutoff) on 16 vCPUs, summing to 1.8 h.", "r²SCAN single point, 22 runs (8 atoms, 648 k-points): 17 to 33 s each on 4 vCPUs, summing to 9.0 min.", "Together these used 30 vCPU-hours."]}}